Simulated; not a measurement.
{"formula": "KNa2O(OH)", "space_group": "I4mm", "property": "orbital make-up of the electronic states", "method": {"name": "r²SCAN, with Löwdin's projections of the states", "program": "our DFT code", "known_error": "In our tests on 61 crystals, our DFT code and VASP agreed within 0.05 eV on a centre and 1 point on a share nine times in ten, but another choice of orbitals often changes a share by 10 to 60% of itself, and typically moves a centre by 0.1 eV, or by 0.3 for an early metal's d and 0.7 for a metal's p."}, "notes": ["Our DFT code projects the states on free atoms' orbitals, made orthogonal by Löwdin's method, and our own script averages over energy, so counts and shares are approximate.", "A shell's centre is the mean energy of the middle 80% of its filled states, over all its element's atoms, and its marks are the means around their 10% and 90% points. Its count includes its share of the bonds, so a formally empty shell has one too.", "What a shell has below the lowest energy that is counted, as in the 2s bands of N, O and F, is left out, so its count can be short.", "Energies are from the valence-band top, and states are counted down to −12 eV, or −17 for K 3p. A shell may have gaps between its marks, so its centre is a mean and needn't be a level. Weight in a distant band can pull a mark far out, and the centre too.", "The shares of the highest filled and the lowest empty state are means over any states that are degenerate with them. Those within 0.3 eV can differ, since a flatter band nearby can outweigh that state.", "The remaining notes are on the crystal's structure and ground state.", "The gap in r²SCAN is typically 20 to 30% too narrow, by our tests."], "caution": "Some of these results are doubtful; see the notes after them.", "values": {"filled_shells": {"K 3p": {"electrons_per_atom": 6.0, "centre_eV": -13.52, "lower_mark_eV": -13.7, "upper_mark_eV": -13.4}, "O 2p": {"electrons_per_atom": 5.3, "centre_eV": -1.37, "lower_mark_eV": -4.7, "upper_mark_eV": -0.1}, "H 1s": {"electrons_per_atom": 0.3, "centre_eV": -5.52, "lower_mark_eV": -5.6, "upper_mark_eV": -3.5}}, "shares_within_0.3_eV_of_the_valence_band_top_percent": {"O 2p": 95, "H 1s": 1, "the rest": 5}, "shares_within_0.3_eV_of_the_conduction_band_bottom_percent": {"O 2p": 3, "H 1s": 1, "the rest": 96}, "shares_of_the_highest_filled_state_percent": {"O 2p": 97, "the rest": 3}, "shares_of_the_lowest_empty_state_percent": {"H 1s": 1, "the rest": 99}}, "structure": {"cell": {"a": 3.901, "c": 10.448}, "sites": [["K", "2a", 0, 0, 0], ["Na", "4b", 0, 0.5, 0.2416], ["O", "2a", 0, 0, 0.364], ["O", "2a", 0, 0, 0.6302], ["H", "2a", 0, 0, 0.4601]], "relaxed_in": "r²SCAN", "starting_structure": "a calculated one, made by putting other elements into a structure from the Materials Project or the Crystallography Open Database and relaxing it with the learned potential PET-OMat"}, "ground_state": {"method": "r²SCAN", "program": "our DFT code", "energy_above_hull_meV_per_atom": 41, "magnetic_order": "none"}, "notes_on_the_results": {"notes": ["The highest energy at which K 3p holds most of the states is −13.34 eV, and the next band begins 7.60 eV above that.", "The rest of the states lies in shells that aren't named, such as most elements' outer s, or in no orbital, as between the atoms. At the conduction-band bottom it is so large that the named shells are a poor description. Most metals' empty p shells aren't projected on, so their neighbours' counts and shares take in part of that weight."]}, "run_times": {"this_property": ["Our DFT code, r²SCAN single point with density of states (6 atoms, 7×7×7 k-mesh, 15×15×15 k-mesh for the density of states): 53 s on 4 vCPUs (Intel Xeon)."]}}